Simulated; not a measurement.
{"formula": "Ni5Pt4Cu", "space_group": "C2/m", "property": "plasma frequency and Fermi velocity", "method": {"name": "r²SCAN", "program": "The DFT code and BoltzTraP2 26.3.1", "known_error": "In our tests on 28 metals, its plasma frequencies missed the measured ones by 13% in the median and were mostly too high, most of all in the magnets Fe and FeSn, at 1.7 and 2.6 times the measured."}, "notes": ["BoltzTraP2 interpolated the bands from 3302 irreducible k-points. The sums over the Fermi surface are at 300 K, without spin–orbit coupling. The plasma frequency is Drude's, unscreened. All electrons are taken to have one mean free path λ, which isn't calculated. Correlations that make electrons heavier are left out.", "These are the figures of the magnetic order that is given, and can change much with that order.", "The remaining notes are on the crystal's structure and ground state.", "r²SCAN can give a metal moments that are too large, or that the real one lacks, and can choose the wrong order."], "values": {"plasma_frequency_eV": 5.09, "rms_fermi_velocity_1e5_m_per_s": 3.77, "resistivity_times_mean_free_path_1e-16_ohm_m2": 9.31, "lowest_plasma_frequency_eV": 4.68, "highest_plasma_frequency_eV": 5.46, "resistivity_times_mean_free_path_along_best_axis_1e-16_ohm_m2": 7.81, "resistivity_times_mean_free_path_along_worst_axis_1e-16_ohm_m2": 11.4, "spin_polarisation_of_current_percent": 48}, "structure": {"cell": {"a": 13.409, "b": 3.751, "c": 5.225, "beta": 104.04}, "sites": [["Ni", "2a", 0, 0, 0], ["Ni", "4i", 0.1974, 0, 0.1014], ["Ni", "4i", 0.4022, 0, 0.7003], ["Pt", "4i", 0.2006, 0, 0.6048], ["Pt", "4i", 0.4034, 0, 0.1869], ["Cu", "2c", 0, 0, 0.5]], "relaxed_in": "r²SCAN", "starting_structure": "a calculated one from the Alexandria database"}, "ground_state": {"method": "r²SCAN", "program": "dft", "energy_above_hull_meV_per_atom": 20, "magnetic_order": "ferromagnetic"}, "notes_on_the_results": {"notes": ["The plasma frequency is 5.46 eV at 16° from c, 5.09 along b and 4.68 at 16° from the normal to the bc plane, with a root mean square of 5.09.", "The resistivity times λ is 7.81 × 10⁻¹⁶ Ω m² at 13° from c, 9.40 along b and 11.4 at 13° from the normal to the bc plane, with a harmonic mean of 9.31.", "The mean plasma frequency is 4.38 eV for the majority spin and 2.59 eV for the minority spin, which add in squares. In these sums the two spins have 0.21 and 0.68 states per eV and atom, with root-mean-square velocities of 6.72 and 2.19 × 10⁵ m/s. With one relaxation time, the current's spin polarisation is 48%, in favour of the majority spin."]}, "run_times": {"this_property": ["r²SCAN single point with band energies, 19 runs (10 atoms, 768 k-points, spin-polarised): from 33 s (bands at 163 k-points) to 63 s (bands at 367 k-points) on 16 vCPUs (AMD EPYC), summing to 15 min.", "BoltzTraP2, band interpolation and Boltzmann transport, 3 runs (10 atoms): from 24 s (19 bands, 163 irreducible k-points) to 33 s (20 bands, 1,234 irreducible k-points) on 4 vCPUs (AMD EPYC), summing to 90 s.", "BoltzTraP2, band interpolation and Boltzmann transport (10 atoms, 20 bands, 3,302 irreducible k-points): 54 s on 32 vCPUs (AMD EPYC).", "Together these used 4.7 vCPU-hours."]}}